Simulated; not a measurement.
{"formula": "SrCrF4", "space_group": "I4/mcm", "property": "surface energy and band edges", "of": {"face": "(0 0 1)", "termination": "half a plane of Cr, with 2 F at 1.37 Å beneath it as cut"}, "method": {"name": "r²SCAN+U (U = 1 eV on Cr) on a slab, with HSE06 for the band edges that are marked so", "program": "dft", "known_error": "Magnets with a gap are untested, and on ten faces of other crystals ionisation energies were on average 0.8 eV too low in r²SCAN and 0.4 eV off in HSE06, and up to 1.7 and 1.1 too low. No slab in those tests had a U."}, "notes": ["The slab was started in the crystal's magnetic order, and no other was tried at the face.", "The moments are sizes, for each element's outermost atoms, however deep those lie. Each is within a sphere whose radius is about 0.4 of its atom's shortest bond, so a change in that bond at the face changes the value by that alone.", "The cut leaves half of one plane on each side, and a face that ends in a whole plane can have very different values.", "The cut breaks 12.4 Cr–F (1.97 Å) bonds per nm², for the two new faces together.", "The slab is bare and stoichiometric. A learned potential (PET-OMat) chose its cut and starting positions, from which r²SCAN+U relaxed it, with its middle held. A reconstruction may have been missed.", "The remaining notes are on the crystal's structure and ground state.", "In our tests on five chlorides and bromides, the gap in r²SCAN with a U was up to 1.5 eV too narrow. We have tested no fluoride, whose gap may be several eV too narrow.", "r²SCAN+U can choose the wrong magnetic order, or give one to a crystal that really has none."], "caution": "Some of these results are doubtful; see the notes after them.", "structure": {"cell": {"a": 5.688, "c": 10.876}, "sites": [["Sr", "4a", 0, 0, 0.25], ["Cr", "4d", 0, 0.5, 0], ["F", "16l", 0.176, 0.676, 0.126]], "relaxed_in": "r²SCAN+U (U = 1 eV on Cr)", "starting_structure": "a measured one from the Crystallography Open Database", "slab": {"atoms": 36, "thickness_A": 16.3, "surface_cell": {"a": 5.69, "b": 5.69, "gamma": 90.0}}}, "values": {"surface_energy_J_per_m2": 0.61, "ionisation_energy_eV": 5.39, "electron_affinity_eV": 2.18, "ionisation_energy_hse06_eV": 6.17, "electron_affinity_hse06_eV": 1.83, "gap_at_face_eV": 3.21, "tensile_surface_stress_averaged_over_directions_N_per_m": -1.5, "outer_atoms_move_out_from_slab_middle_A": {"Cr": -0.92}, "moment_within_spheres_of_topmost_atoms_μB": {"Cr": 2.95}, "their_moment_within_spheres_in_the_crystal_μB": {"Cr": 3.07}}, "ground_state": {"method": "r²SCAN+U", "program": "dft", "energy_above_hull_meV_per_atom": 0, "magnetic_order": "ferromagnetic", "kind_of_order_is_decided_in_this_method": false}, "notes_on_the_results": {"notes": ["Relaxing forms new Cr–F bonds of 1.93 Å in place of severed ones.", "In HSE06 the crystal and the slab may have their open shells in different states, so its band edges are less sure.", "In the slab's middle, the orbitals that have a U started from the crystal's own filling. Near its faces they went on from a thinner slab's, which had started from that too. The free atoms were slightly shaken. Some or all of the outer Cr ions ended in another filling than the crystal's. The outer ions' other fillings weren't searched, and one may lie lower.", "The remaining notes are on the crystal's structure and ground state.", "Learned potentials relaxed some other structures of this formula and put them higher, and DFT didn't calculate them, so one may still be lower.", "The lowest calculated mixture of competing phases rests on the fitted energy of Cr, with which that metal's compounds are usually off by 0.1 eV for each of its atoms, and seldom by over 0.3. Alloys and other metal-rich compounds of Cr are left out in r²SCAN+U, and one of them might lower the mixture.", "The magnetic order is undecided, since the lowest states are too close to rank with confidence.", "The gap depends on the order: in r²SCAN+U and on the same k-points, another state, with opposed spins and no net moment, has a gap that is 0.18 eV wider."]}, "run_times": {"this_property": ["The learned potential PET-OMat, first guess at the structure, which DFT may not use (12 atoms): 9 s on 4 vCPUs (AMD EPYC).", "The learned potential PET-OMat, screening and relaxations of candidate slabs, 3 runs (at most 96 atoms): from 34 s (1 face) to 5.7 min (12 faces) on 16 vCPUs (AMD EPYC), summing to 7.8 min.", "r²SCAN+U relaxation in a fixed cell, 9 runs (spin-polarised): from 15 s (12 atoms, 60 k-points, 4 steps) to 2.0 min (72 atoms, 6 k-points, cell with vacuum, 6 steps) on 16 vCPUs (AMD EPYC), summing to 7.7 min.", "r²SCAN+U single point, 3 runs (12 atoms, spin-polarised): from 16 s (60 k-points) to 31 s (72 k-points) on 4 vCPUs (AMD EPYC), summing to 64 s.", "r²SCAN+U single point, 10 runs (spin-polarised, cell with vacuum): from 20 s (36 atoms, 6 k-points) to 89 s (72 atoms, 8 k-points) on 16 vCPUs (AMD EPYC), summing to 6.7 min.", "r²SCAN+U single point with band energies, 3 runs (spin-polarised, cell with vacuum): from 2.2 min (48 atoms, 12 k-points, bands at 29 k-points) to 4.0 min (72 atoms, 8 k-points, bands at 22 k-points) on 16 vCPUs (AMD EPYC), summing to 8.4 min.", "r²SCAN+U single point with band energies, 2 runs (12 atoms, bands at 1 k-point, spin-polarised): 10 s (32 k-points) and 12 s (75 k-points) on 4 vCPUs (AMD EPYC).", "HSE06 single point (12 atoms, 32 k-points, spin-polarised): 15 s on 16 vCPUs (AMD EPYC).", "HSE06 single point, 3 runs (spin-polarised, cell with vacuum): from 9.9 min (24 atoms, 9 k-points) to 42 min (48 atoms, 6 k-points) on 16 vCPUs (AMD EPYC), summing to 71 min.", "Together these used 27 vCPU-hours.", "These runs were for 3 cuts of its faces together."]}}